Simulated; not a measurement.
{"formula": "NbCoCuGa", "space_group": "F-43m", "property": "band gap", "method": {"name": "HSE06, without phonons or spin–orbit coupling", "program": "dft", "known_error": "In our tests HSE06 closed several narrow gaps, of up to 0.3 eV, and an optical one of 0.75 eV. A zero can also be false where the real crystal has a lower symmetry."}, "notes": ["The remaining notes are on the crystal's structure and ground state.", "r²SCAN puts the magnetic metals Cr, Fe and Co too low in energy beside many of their compounds, so one that has been made can seem unstable, most of all where that element is among its competing phases.", "r²SCAN can choose the wrong magnetic order, or give one to a crystal that really has none."], "caution": "Some of these results are doubtful; see the notes after them.", "structure": {"cell": {"a": 5.97}, "sites": [["Nb", "4a", 0, 0, 0], ["Co", "4c", 0.25, 0.25, 0.25], ["Cu", "4d", 0.75, 0.75, 0.75], ["Ga", "4b", 0.5, 0.5, 0.5]], "relaxed_in": "r²SCAN", "starting_structure": "a calculated one from the Open Quantum Materials Database"}, "values": {"band_gap_eV": 0.0}, "ground_state": {"method": "r²SCAN", "program": "dft", "energy_above_hull_meV_per_atom": 135, "band_gap_eV": 0.17, "magnetic_order": "antiferromagnetic"}, "notes_on_the_results": {"notes": ["The valence and conduction bands overlap, by at least 0.34 eV.", "The moments change markedly in HSE06: one on Co is 1.71 μB, against 0.88 μB in r²SCAN.", "The remaining notes are on the crystal's structure and ground state.", "In its magnetic order, a distortion shifts atoms by up to 0.01 Å, which is averaged out in the structure that is given.", "Calculated moments can open a gap as narrow as this crystal's in one that is really a metal, as r²SCAN's do in TaSe₂, though a real gap may also be wider."]}, "run_times": {"this_property": ["HSE06 single point with band energies (8 atoms, 64 k-points, bands at 4 k-points, spin-polarised): 36 s on 16 vCPUs (AMD EPYC).", "HSE06 single point (8 atoms, 64 k-points, spin-polarised): 14 s on 16 vCPUs (Intel Xeon).", "Together these used 13 vCPU-minutes."]}}